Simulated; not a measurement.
{"formula": "CaZrSb", "space_group": "I4/mmm", "property": "relaxed structure and formation energy", "method": {"name": "r²SCAN+rVV10", "program": "our DFT code"}, "notes": ["A learned potential took the relaxation's first steps, and DFT finished it. No distortion of lower symmetry was looked for, except any that an order of spins or orbitals brings, so the crystal may be unstable against one.", "The values with spin–orbit coupling rest on a further run, with no atom moved. All the others leave it out.", "The hull is built from a list of measured and predicted phases of these elements, in the same method. Most of those were relaxed by a learned potential and then loosely by DFT, which in a few left the potential's cell as it was.", "In our tests the cohesive energies of 22 transition metals missed by 0.4 eV per atom on average, and a compound carries its elements' errors in proportion.", "The states at the Fermi level are averaged over about 0.1 eV."], "structure": {"cell": {"a": 4.368, "c": 16.696}, "sites": [["Ca", "4e", 0, 0, 0.1736], ["Zr", "4c", 0, 0.5, 0], ["Sb", "4e", 0, 0, 0.3707]], "relaxed_in": "r²SCAN+rVV10", "before_relaxation": {"source": "a calculated one from the Alexandria database", "space_group": "I4/mmm", "cell": {"a": 4.388, "c": 16.821}, "sites": [["Ca", "4e", 0, 0, 0.1734], ["Zr", "4c", 0, 0.5, 0], ["Sb", "4e", 0, 0, 0.371]]}}, "values": {"formation_energy_eV_per_atom": -0.876, "energy_above_hull_meV_per_atom": 72, "cohesive_energy_eV_per_atom": 4.54, "band_gap_eV": 0.0, "states_at_fermi_level_per_eV_per_atom": 0.77, "unenhanced_sommerfeld_coefficient_mJ_per_K2_per_mol_of_atoms": 1.83, "density_g_per_cm3": 5.28, "volume_Å3_per_atom": 26.55, "magnetic_order": "none", "formation_energy_with_spin_orbit_eV_per_atom": -0.876, "band_gap_with_spin_orbit_eV": 0.0, "states_at_fermi_level_with_spin_orbit_per_eV_per_atom": 0.77, "dimensions_of_bonding": 3, "is_polar": false, "nearest_neighbours_Å": {"Zr–Sb": 3.07, "Ca–Sb": 3.18}, "neighbours": {"Ca": "5 Sb (4 at 3.18 and 1 at 3.29 Å), 4 Zr at 3.63 Å and 4 Ca at 4.01 Å", "Zr": "4 Sb at 3.07 Å, 4 Zr at 3.09 Å and 4 Ca at 3.63 Å", "Sb": "4 Zr at 3.07 Å and 5 Ca (4 at 3.18 and 1 at 3.29 Å)"}, "lowest_mixture_of_other_formulas": [{"formula": "Ca5Sb3", "space_group": "Pnma", "share_of_atoms": 0.533, "formation_energy_eV_per_atom": -1.196, "structure_is_from": "the Materials Project"}, {"formula": "Zr3Sb", "space_group": "I-4", "share_of_atoms": 0.267, "formation_energy_eV_per_atom": -0.591, "structure_is_from": "the Materials Project"}, {"formula": "Zr2Sb", "space_group": "I4/mmm", "share_of_atoms": 0.2, "formation_energy_eV_per_atom": -0.765, "structure_is_from": "the Materials Project"}], "energy_above_that_mixture_meV_per_atom": 72}, "repeats": [{"of": "relaxation and ground state", "report": ["VASP relaxed CaZrSb again in r²SCAN+rVV10, from our DFT code's structure but with its own starting spins, with VASP's own PAW files and energies of the elements. Our DFT code's values are in brackets.", "It has space group I4/mmm, with a = 4.366 Å (4.368 Å), c = 16.721 Å (16.696 Å), and no atom shifted by more than 0.004 Å within the cell.", "Formation energy: −0.875 eV per atom (−0.876).", "Volume: 26.56 Å³ per atom (26.55).", "Gap: 0.00 eV (0.00)."], "run_times": {"this_calculation": ["The learned potential PET-OMat, finite-difference Hessian to precondition DFT's relaxation, 2 runs (6 atoms): 8 to 9 s each on 4 vCPUs (AMD EPYC)."]}}], "notes_on_the_results": {"notes": ["The formation energy is relative to fcc Ca, ω-Zr (lower in r²SCAN+rVV10 than its usual form) and rhombohedral Sb.", "Another structure of this formula, one from OQMD in space group P4/nmm, lies 51 meV per atom below the crystal. That structure has a formation energy of −0.927 eV per atom and 26.4 Å³ per atom, and is listed with 6 atoms in its primitive cell. On its own mesh of k-points, that structure's gap is zero in r²SCAN+rVV10.", "Weak moments appear on a coarse mesh of k-points, but the finest leaves only a net 0.09 μB in its cell of 6 atoms, which counts as a trace."], "on_the_method": {"known_error": "On compounds with a large volume per atom in our tests, it missed measured formation enthalpies by 0.06 eV per atom and volumes by 1.7% on average. Its competing phases and elements may have used any of our builds. Put on one zero, their energies agreed within 0.13 meV per atom in nine of ten, but about one magnetic run in fifty ended in another state."}}, "run_times": {"relaxation_and_ground_state": ["The learned potential PET-MAD, first guess at the structure, which DFT may not use (6 atoms): 10 s on 4 vCPUs (AMD EPYC).", "Our DFT code, r²SCAN+rVV10 single point, 9 runs (6 atoms): from 9 s (243 k-points, light settings) to 53 s (243 k-points, spin-polarised, light settings) on 4 vCPUs (Intel Xeon), summing to 3.8 min.", "Our DFT code, r²SCAN+rVV10 single point, 4 runs (12 atoms, spin-polarised, light settings): from 7 s (128 k-points) to 44 s (144 k-points) on 16 vCPUs, summing to 69 s.", "Our DFT code, r²SCAN+rVV10 relaxation, 2 runs (6 atoms, 243 k-points, spin-polarised, 5 steps): 12 to 17 s each on 16 vCPUs (Intel Xeon).", "Our DFT code, r²SCAN+rVV10 single point with band energies (6 atoms, 400 k-points, bands at 157 k-points): 13 s on 16 vCPUs (Intel Xeon).", "Our DFT code, r²SCAN+rVV10 single point with density of states (6 atoms, 147 k-points, 1,176-point k-mesh for the density of states): 17 s on 4 vCPUs (Intel Xeon).", "Our DFT code, r²SCAN+rVV10+SOC single point with density of states (6 atoms, 147 k-points, 1,176-point k-mesh for the density of states): 18 s on 16 vCPUs (Intel Xeon).", "Together these used 51 vCPU-minutes."]}}